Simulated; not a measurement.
{"formula": "NbZn16", "space_group": "Cmcm", "property": "Bader charges", "method": {"name": "r²SCAN, with Bader's analysis of the density", "program": "our DFT code", "known_error": "In our tests on over 100 crystals, our DFT code's and VASP's mean charges of an element differed by 0.01 e in the median, and by about 0.3 e at most, in perchlorates, where our DFT code's match a calculation with all the electrons."}, "notes": ["Sites are numbered by element in the order of the structure's list, and are given only where an element's atoms differ by 0.05 e or more.", "A Bader charge is not an oxidation state: in a salt it's usually smaller, and in an alloy it also counts how the atoms share the space.", "Our own script averages the atoms' charges, and gives any maximum of the density on a bond between two like atoms of a non-metal or metalloid to those atoms.", "Electrons between the atoms, as in an electride, count as an atom's unless the density has a maximum there."], "values": {"mean_charges_e": {"Nb": 0.83, "Zn": -0.05}, "charges_of_unlike_sites_e": {"Zn1": -0.12, "Zn2": -0.06, "Zn3": -0.05, "Zn4": -0.07, "Zn5": -0.1, "Zn6": -0.06, "Zn7": 0.01}, "mean_basin_volumes_Å3": {"Nb": 15.7, "Zn": 14.4}}, "structure": {"cell": {"a": 7.622, "b": 11.278, "c": 11.468}, "sites": [["Nb", "4c", 0, 0.0472, 0.25], ["Zn", "4a", 0, 0, 0], ["Zn", "4c", 0, 0.2907, 0.25], ["Zn", "8f", 0, 0.1769, 0.64], ["Zn", "8f", 0, 0.3808, 0.533], ["Zn", "8g", 0.1628, 0.6423, 0.25], ["Zn", "16h", 0.1681, 0.1869, 0.0692], ["Zn", "16h", 0.2041, 0.4464, 0.1331]], "relaxed_in": "r²SCAN", "starting_structure": "a calculated one from the Materials Project"}, "ground_state": {"method": "r²SCAN", "program": "our DFT code", "energy_above_hull_meV_per_atom": 0, "magnetic_order": "none"}, "run_times": {"this_property": ["Our DFT code, r²SCAN single point with Bader charges (34 atoms, 180 k-points): 65 s on 16 vCPUs (AMD EPYC)."]}}